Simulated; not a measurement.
{"material": "amorphous SiO₂/largely crystalline HfO₂ with an oxide layer of 75% Dy and 25% Gd", "family": "dipole layers between amorphous silica and largely crystalline hafnia", "design": {"dopant": "Gd", "codopant": "Dy", "share": 75}, "added_cations_1e14_per_cm2": {"Dy": 5.44, "Gd": 1.81}, "method": "Learned potentials made this structure. NEP89 quenched the two films, and PET-MAD relaxed them, and then, with every mass set to 25 u, melted the middle of the stack at 5000 K, held it at 3200 K for 4.5 ps, cooled it to 1400 K in 9 ps and then to 100 K, and relaxed it. r²SCAN in VASP at 420 eV (PAW, Γ point, dipole correction) then relaxed it for up to 12 steps, towards 0.12 eV/Å. Atoms tagged 0 stayed where the potentials put them, and those tagged 2 moved as one body. A threshold shift is the vacuum step of a blank, which is the same stack with a layer of HfO₂, less this stack's. The learned potential is poor for open 4f shells, so it melted Y in place of Dy, and only the DFT relaxation tells the two apart. There Dy is trivalent, with its 4f electrons held in the core, so their levels are left out of the gap. The learned potential is poor for open 4f shells, so it melted Y in place of Gd, and only the DFT relaxation tells the two apart. There Gd is trivalent, with its 4f electrons held in the core, so their levels are left out of the gap. Our DFT code has no PAW file of Eu, Gd or Yb with 4f in the core, so VASP calculated these cells. The undoped ones are our DFT code's.", "check_against_measurements": "This method missed its check: for six elements, differences between mean shifts were 0.32 V off, where 0.25 was allowed and predicting no change gives 0.44. That supports a large change's direction, and not its size. The other quantities are unchecked. Measured with Dy alone, in other stacks: about −0.25 V from a 1 nm cap, of which an unknown share reached the interface (Van Elshocht et al., Journal of Vacuum Science and Technology B 27, 209, 2009). Measured with Gd alone, in other stacks: about −0.35 V from a cap of unknown dose, though +0.11 V without the gate's silicon overlayer (Caraveo-Frescas et al., Applied Physics Letters, 2012).", "limits": "There is no silicon channel, gate metal or fixed charge, and the layer was put at the interface by hand. The potentials have no explicit long-range electrostatics. PET-MAD's energies favour large dipoles more than r²SCAN's do, so it probably exaggerates differences between layers. The slab's free faces can set its gap. The melt's height is fixed by an assumed volume for each oxide, which the added thickness mostly repeats.", "note": "This is one small glass. Its step scatters from glass to glass by 0.6 to 1.2 V, depending on the layer, so only the mean of many is a prediction. A state's shares are of its weight inside VASP's PAW spheres, and another division would give other shares.", "caution": "Some of these results are doubtful; see the notes after them.", "zero_of_the_shifts": "The blank only adds HfO₂ to HfO₂, which should shift nothing, yet its vacuum step lies 0.26 ± 0.05 V from that of the stack with no layer, for an unknown cause. So the zero of these shifts is unsure by about that much, and those from the blank were mostly more negative than the measured ones.", "threshold_shift_of_all_cells_V": {"mean": -0.451, "standard_error": 0.075, "cells": 128, "mean_from_the_stack_with_no_layer": -0.186}, "r2SCAN": {"vacuum_step_hafnia_less_silica_eV": -0.408, "slab_gap_eV": 4.277, "highest_filled_state_shares": {"O": 0.9, "Si": 0.0, "Hf": 0.07, "Gd": 0.01, "Dy": 0.02}, "lowest_empty_state_shares": {"O": 0.17, "Si": 0.0, "Hf": 0.63, "Gd": 0.06, "Dy": 0.14}, "threshold_shift_V": -0.366, "largest_force_left_eV_per_angstrom": 0.142, "dopants": {"Dy": {"effective_coordination_number": 5.25, "oxygen_bond_angstrom": 2.253, "share_of_its_oxygens_on_Si": 0.37, "share_of_its_oxygens_on_Hf": 0.59}, "Gd": {"effective_coordination_number": 5.01, "oxygen_bond_angstrom": 2.269, "share_of_its_oxygens_on_Si": 0.18, "share_of_its_oxygens_on_Hf": 0.82}}, "Si_O_Si_bridges": 44, "oxygens_on_one_Si": 8, "O_O_bonds": 0}, "structure_from_the_learned_potentials": {"cell_angstrom": [10.5, 10.5, 29.0], "elements": "O O O O O O Si O O O O Si O Si O O O O O O Si Si O O O Si O O Si Si O O Si O O O Si Si O O O Si O Si O Si O O O O O Si Si Si O O Si Si O Si O Si O Si O O O Si O O O Si O O O Hf O O O Hf Hf Hf O O O Hf Hf O O O O O O O O O O O Hf O O Hf O Hf O Hf O O Hf Hf O O Hf O O Hf Hf Hf O O O O O Hf Hf Hf O O O O O O Hf O O O Hf Hf O O Hf Hf O O Gd O Dy O O O Dy O O Gd O O O O O Dy O Dy Dy Dy", "tags": "10001101011011010100010001101011110100110100101110011000110110110010001012112222121121221212222111111221211221212112211222212111121221121112221211111111111111111111", "positions_angstrom": [[1.211, 7.755, 13.214], [0.661, 9.747, 8.116], [6.392, 0.08, 5.851], [7.056, 6.276, 7.74], [8.522, 0.642, 11.827], [6.581, 4.606, 9.78], [3.548, 4.322, 8.362], [1.411, 1.262, 12.941], [1.014, 5.761, 5.493], [2.297, 8.969, 10.436], [9.218, 9.491, 17.918], [2.032, 4.522, 5.792], [3.919, 8.98, 12.736], [6.397, 9.682, 9.812], [0.21, 8.219, 5.998], [8.671, 2.072, 9.43], [8.786, 9.761, 6.84], [3.359, 5.156, 9.737], [6.623, 9.384, 8.265], [3.448, 2.837, 9.01], [7.683, 5.137, 8.671], [3.657, 9.497, 11.228], [4.848, 4.446, 7.393], [6.923, 8.059, 5.915], [3.56, 4.6, 5.14], [10.348, 6.221, 9.548], [5.031, 4.222, 12.029], [0.083, 6.417, 7.904], [1.636, 10.065, 9.391], [8.781, 2.547, 7.865], [7.62, 8.953, 10.604], [2.633, 5.19, 12.291], [8.054, 9.538, 12.06], [3.381, 0.638, 11.544], [0.452, 0.403, 5.737], [2.064, 3.03, 11.09], [10.4, 6.648, 6.294], [6.131, 1.59, 6.418], [0.824, 5.076, 10.158], [9.599, 6.308, 12.853], [1.228, 3.154, 5.343], [2.228, 4.627, 10.833], [7.602, 1.926, 6.977], [0.953, 1.858, 6.304], [0.039, 7.446, 10.631], [5.069, 4.354, 5.786], [8.803, 5.783, 9.663], [4.955, 9.184, 10.319], [7.294, 2.9, 11.573], [2.431, 1.623, 6.913], [10.278, 2.245, 7.358], [1.931, 1.486, 11.442], [7.779, 1.628, 10.723], [3.51, 1.493, 8.105], [5.62, 2.829, 5.466], [5.017, 1.381, 7.571], [8.29, 5.704, 13.589], [6.521, 4.326, 11.413], [8.871, 6.285, 5.808], [3.96, 4.762, 13.194], [0.98, 0.724, 10.336], [7.275, 6.494, 6.149], [7.245, 5.425, 12.356], [10.44, 7.569, 12.286], [2.263, 4.556, 7.404], [8.531, 4.134, 7.733], [6.52, 0.775, 10.149], [10.399, 9.663, 6.67], [6.222, 5.468, 5.394], [3.064, 0.186, 8.914], [9.503, 8.946, 12.558], [7.186, 9.444, 6.73], [7.406, 4.254, 16.882], [4.037, 10.222, 23.848], [4.429, 9.061, 19.061], [9.285, 8.242, 19.673], [9.273, 2.575, 21.846], [7.533, 7.782, 23.802], [7.539, 10.224, 23.851], [5.784, 3.823, 23.43], [5.772, 2.186, 19.731], [7.536, 1.164, 22.325], [9.153, 1.776, 17.86], [7.572, 1.285, 20.23], [4.034, 2.529, 23.798], [9.12, 3.305, 16.027], [4.039, 6.409, 22.325], [9.286, 0.045, 22.037], [8.714, 4.372, 14.392], [4.033, 4.972, 23.856], [2.159, 1.88, 17.883], [2.279, 2.569, 21.845], [0.539, 4.969, 23.86], [9.281, 7.823, 21.845], [5.788, 0.046, 22.033], [9.557, 4.424, 18.962], [0.35, 7.132, 16.386], [3.953, 6.724, 20.196], [2.447, 2.658, 19.688], [7.571, 6.536, 20.274], [0.511, 1.713, 20.057], [5.788, 9.074, 23.423], [5.782, 2.572, 21.842], [3.887, 5.354, 18.524], [7.534, 4.974, 23.86], [9.102, 2.613, 19.718], [6.324, 9.428, 16.785], [0.529, 2.527, 23.801], [9.283, 3.824, 23.435], [5.887, 7.848, 19.756], [5.788, 5.293, 22.041], [3.973, 1.289, 20.21], [7.536, 6.412, 22.33], [1.962, 4.473, 18.947], [2.418, 9.495, 17.74], [2.29, 9.071, 23.423], [0.54, 6.406, 22.328], [7.78, 0.331, 16.992], [5.794, 6.303, 18.323], [2.295, 7.818, 21.838], [7.528, 2.53, 23.803], [4.043, 7.78, 23.796], [9.287, 5.296, 22.048], [2.407, 8.21, 19.453], [4.036, 1.16, 22.323], [0.498, 5.781, 18.101], [2.448, 6.789, 17.973], [7.436, 9.031, 19.737], [0.639, 9.285, 19.72], [0.544, 7.777, 23.795], [7.199, 3.669, 19.663], [2.287, 5.291, 22.038], [9.287, 9.075, 23.428], [0.526, 6.774, 19.965], [8.807, 9.963, 15.465], [0.537, 10.218, 23.854], [7.62, 5.286, 18.607], [4.397, 10.083, 17.158], [4.352, 3.706, 19.586], [2.284, 0.043, 22.034], [0.535, 1.159, 22.328], [2.285, 3.822, 23.431], [8.992, 6.814, 18.128], [5.788, 7.821, 21.838], [2.132, 3.113, 16.057], [4.037, 8.955, 15.453], [2.003, 7.866, 15.238], [5.842, 1.385, 17.824], [1.414, 9.934, 14.99], [3.673, 3.523, 14.229], [0.616, 0.257, 18.075], [7.628, 6.838, 14.586], [6.875, 9.357, 13.094], [8.874, 7.914, 16.185], [7.581, 1.879, 15.659], [0.362, 4.368, 16.592], [4.446, 6.105, 13.962], [0.12, 2.05, 15.409], [3.987, 4.234, 16.865], [5.586, 2.918, 16.069], [4.022, 1.205, 15.827], [5.572, 7.956, 14.115], [3.181, 0.226, 14.032], [10.197, 0.403, 14.076]]}, "structure_after_r2SCAN": {"cell_angstrom": [10.5, 10.5, 29.0], "elements": "O O O O O O Si O O O O Si O Si O O O O O O Si Si O O O Si O O Si Si O O Si O O O Si Si O O O Si O Si O Si O O O O O Si Si Si O O Si Si O Si O Si O Si O O O Si O O O Si O O O Hf O O O Hf Hf Hf O O O Hf Hf O O O O O O O O O O O Hf O O Hf O Hf O Hf O O Hf Hf O O Hf O O Hf Hf Hf O O O O O Hf Hf Hf O O O O O O Hf O O O Hf Hf O O Hf Hf O O Gd O Dy O O O Dy O O Gd O O O O O Dy O Dy Dy Dy", "tags": "10001101011011010100010001101011110100110100101110011000110110110010001012112222121121221212222111111221211221212112211222212111121221121112221211111111111111111111", "positions_angstrom": [[1.17, 7.779, 13.122], [0.661, 9.747, 8.116], [6.392, 0.08, 5.851], [7.056, 6.276, 7.74], [8.444, 0.63, 11.794], [6.54, 4.525, 9.653], [3.548, 4.322, 8.362], [1.317, 1.456, 12.879], [1.014, 5.761, 5.493], [2.241, 8.97, 10.398], [8.848, 9.652, 17.566], [2.032, 4.522, 5.792], [3.865, 8.975, 12.655], [6.348, 9.679, 9.795], [0.21, 8.219, 5.998], [8.644, 2.058, 9.422], [8.786, 9.761, 6.84], [3.329, 5.208, 9.688], [6.623, 9.384, 8.265], [3.448, 2.837, 9.01], [7.683, 5.137, 8.671], [3.606, 9.499, 11.167], [4.848, 4.446, 7.393], [6.923, 8.059, 5.915], [3.56, 4.6, 5.14], [10.304, 6.272, 9.534], [4.949, 4.242, 11.837], [0.083, 6.417, 7.904], [1.614, 10.089, 9.378], [8.781, 2.547, 7.865], [7.565, 8.941, 10.577], [2.589, 5.285, 12.215], [7.953, 9.519, 12.042], [3.28, 0.641, 11.513], [0.452, 0.403, 5.737], [2.04, 3.101, 11.004], [10.4, 6.648, 6.294], [6.131, 1.59, 6.418], [0.776, 5.137, 10.144], [9.51, 6.344, 12.743], [1.228, 3.154, 5.343], [2.188, 4.698, 10.776], [7.602, 1.926, 6.977], [0.953, 1.858, 6.304], [-0.026, 7.531, 10.569], [5.069, 4.354, 5.786], [8.77, 5.803, 9.665], [4.893, 9.188, 10.248], [7.219, 2.903, 11.529], [2.431, 1.623, 6.913], [10.278, 2.245, 7.358], [1.881, 1.572, 11.382], [7.712, 1.629, 10.692], [3.51, 1.493, 8.105], [5.62, 2.829, 5.466], [5.017, 1.381, 7.571], [8.136, 5.749, 13.366], [6.45, 4.318, 11.28], [8.871, 6.285, 5.808], [3.949, 4.823, 13.028], [0.949, 0.775, 10.285], [7.275, 6.494, 6.149], [7.165, 5.506, 12.081], [10.378, 7.606, 12.231], [2.263, 4.556, 7.404], [8.531, 4.134, 7.733], [6.457, 0.773, 10.12], [10.399, 9.663, 6.67], [6.222, 5.468, 5.394], [3.064, 0.186, 8.914], [9.404, 8.948, 12.547], [7.186, 9.444, 6.73], [7.024, 4.396, 16.464], [3.642, 10.371, 23.394], [4.064, 9.207, 18.734], [8.906, 8.388, 19.254], [8.878, 2.724, 21.392], [7.138, 7.931, 23.348], [7.144, 10.374, 23.396], [5.389, 3.972, 22.976], [5.382, 2.353, 19.32], [7.141, 1.314, 21.871], [8.755, 1.904, 17.496], [7.18, 1.449, 19.801], [3.639, 2.678, 23.343], [8.79, 3.408, 15.796], [3.644, 6.558, 21.87], [8.891, 0.194, 21.582], [8.484, 4.366, 14.095], [3.638, 5.122, 23.402], [1.809, 2.01, 17.498], [1.884, 2.718, 21.391], [0.144, 5.118, 23.406], [8.886, 7.972, 21.391], [5.393, 0.195, 21.579], [9.145, 4.53, 18.448], [-0.029, 7.227, 16.105], [3.566, 6.856, 19.766], [2.072, 2.813, 19.274], [7.152, 6.652, 19.84], [0.12, 1.87, 19.624], [5.394, 9.223, 22.968], [5.387, 2.722, 21.388], [3.501, 5.489, 18.116], [7.139, 5.123, 23.406], [8.694, 2.764, 19.313], [6.013, 9.496, 16.385], [0.134, 2.676, 23.347], [8.888, 3.973, 22.981], [5.518, 7.965, 19.334], [5.393, 5.442, 21.586], [3.59, 1.441, 19.77], [7.141, 6.562, 21.876], [1.588, 4.632, 18.572], [2.063, 9.609, 17.392], [1.895, 9.22, 22.969], [0.145, 6.556, 21.874], [7.415, 0.473, 16.64], [5.395, 6.437, 17.884], [1.9, 7.967, 21.384], [7.134, 2.68, 23.349], [3.648, 7.929, 23.342], [8.892, 5.446, 21.594], [2.009, 8.328, 19.065], [3.641, 1.309, 21.869], [0.11, 5.876, 17.709], [2.099, 6.932, 17.527], [7.053, 9.152, 19.32], [0.262, 9.408, 19.313], [0.149, 7.926, 23.34], [6.812, 3.82, 19.209], [1.892, 5.44, 21.584], [8.892, 9.225, 22.974], [0.158, 6.903, 19.548], [8.516, 10.198, 15.147], [0.142, 10.367, 23.399], [7.218, 5.444, 18.16], [4.11, 10.225, 16.919], [3.968, 3.853, 19.176], [1.889, 0.192, 21.58], [0.14, 1.308, 21.873], [1.89, 3.972, 22.976], [8.598, 6.957, 17.75], [5.394, 7.971, 21.384], [1.81, 3.183, 15.642], [3.728, 9.035, 15.303], [1.732, 8.001, 15.251], [5.506, 1.444, 17.469], [1.075, 10.016, 14.801], [3.648, 3.54, 13.985], [0.26, 0.4, 17.671], [7.413, 6.853, 14.335], [6.738, 9.358, 13.029], [8.559, 8.104, 15.798], [7.226, 2.015, 15.332], [0.058, 4.494, 16.203], [4.508, 6.096, 13.825], [-0.227, 2.118, 15.23], [3.628, 4.34, 16.513], [5.243, 3.056, 15.646], [3.688, 1.282, 15.558], [5.381, 8.046, 14.105], [2.934, 0.177, 13.883], [9.966, 0.572, 13.832]]}, "notes_on_the_results": {"known_limit": "Where our DFT code holds a lanthanide's 4f shell in the core, it uses pslibrary's PAW files with an added f projector. That projector was set by agreement with VASP, so a repeat in VASP isn't wholly independent. "}, "run_times": ["melt and quench of 2 cells with the learned potential PET-MAD, 64 runs (164 atoms): 3,601 to 6,739 s each on 4 vCPUs (AMD EPYC).", "r²SCAN relaxation in VASP, 128 runs (164 atoms): 1,107 to 6,938 s each on 16 vCPUs (AMD EPYC, Intel Xeon).", "HSE06 single point in VASP, 4 runs (164 atoms): 1,391 to 2,169 s each on 16 vCPUs (AMD EPYC, Intel Xeon)."]}